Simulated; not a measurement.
{"formula": "Rb3Ba2PaTe6", "space_group": "C2/m", "property": "Bader charges", "method": {"name": "r²SCAN+rVV10, with Bader's analysis of the density", "program": "our DFT code", "known_error": "In our tests on over 100 crystals, our DFT code's and VASP's mean charges of an element differed by 0.01 e in the median, and by about 0.3 e at most, in perchlorates, where our DFT code's match a calculation with all the electrons."}, "notes": ["A Bader charge is not an oxidation state: in a salt it's usually smaller, and in an alloy it also counts how the atoms share the space.", "Our own script averages the atoms' charges, and gives any maximum of the density on a bond between two like atoms of a non-metal or metalloid to those atoms.", "The values leave out spin–orbit coupling.", "The remaining notes are on the crystal's structure and ground state.", "Few compounds of Pa have been made, so a missing competing phase is likelier than usual.", "The gap in r²SCAN+rVV10 is typically 20 to 30% too narrow, by our tests.", "With spin–orbit coupling a gap in r²SCAN+rVV10 is usually too narrow, so it needn't be nearer the real one than the gap without."], "structure": {"cell": {"a": 8.428, "b": 14.55, "c": 8.774, "beta": 108.77}, "sites": [["Rb", "2a", 0, 0, 0], ["Rb", "4g", 0, 0.3235, 0], ["Ba", "4h", 0, 0.1653, 0.5], ["Pa", "2d", 0, 0.5, 0.5], ["Te", "4i", 0.2797, 0, 0.714], ["Te", "8j", 0.2179, 0.352, 0.7112]], "relaxed_in": "r²SCAN+rVV10", "starting_structure": "a calculated one from the Alexandria database"}, "values": {"mean_charges_e": {"Rb": 0.79, "Ba": 1.4, "Pa": 1.97, "Te": -1.19}, "mean_basin_volumes_Å3": {"Rb": 31.1, "Ba": 29.7, "Pa": 22.6, "Te": 55.5}}, "ground_state": {"method": "r²SCAN+rVV10", "program": "our DFT code", "energy_above_hull_meV_per_atom": 0, "magnetic_order": "none"}, "run_times": {"this_property": ["Our DFT code, r²SCAN+rVV10 single point with Bader charges (12 atoms, 84 k-points): 31 s on 16 vCPUs (Intel Xeon)."]}}